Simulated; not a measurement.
{"formula": "SrCu3Se3", "space_group": "R-3", "property": "optical response and colour of a metal", "method": {"name": "r²SCAN", "program": "dft", "known_error": "In our tests on 21 metals, its reflectance near 633 nm missed the measured one by 4 percentage points in the median, but by 19 to 28 in copper, TiN and AuAl₂, and in an earlier test by 38 in VN."}, "notes": ["The spectrum is that of independent particles, without local fields or spin–orbit coupling. The free electrons' damping isn't calculated, but taken as 0.1 eV. The transitions between bands are smeared by 0.1 eV, and their lifetimes, which would smooth peaks and dips, are left out.", "A reflectance is a flat surface's at normal incidence, and the colour is that of its mirror reflection in daylight. They and ε are means over polarisations. The film is free-standing and has that mean ε, and the sunlight is AM1.5G. The sphere is far smaller than the wavelength, and a value for a range is a mean over photon energy.", "r²SCAN puts the filled d bands of Cu too high, so any transitions from them begin too low, in a true metal by some tenths of an eV.", "The lowest plasmon is taken as the first energy at which ε₁ rises through zero with an ε₂ under 2, or under 5 if that zero is sharp. The strongest peak of energy loss can lie far higher."], "values": {"unscreened_plasma_energy_of_free_electrons_eV": 2.15, "least_unscreened_plasma_energy_over_polarisations_eV": 1.5, "polarisation_of_plasmon_and_onset": "across c", "lowest_plasmon_eV": 1.46, "interband_onset_eV": null, "width_of_clear_window_above_plasmon_eV": 0.42, "reflectance_percent": {"450 nm": 22, "550 nm": 16, "633 nm": 15, "650 nm": 15}, "permittivity_at_633_nm": {"ε1": 4.9, "ε2": 1.1}, "interband_ε2": {"0.5 eV": 23, "0.75 eV": 9.2, "1 eV": 4.1, "1.25 eV": 0.75, "1.5 eV": 0.16, "2 eV": 1.1, "3 eV": 2.5, "5 eV": 5.5}, "colour_CIELAB": {"L*": 48, "a*": 0, "b*": -11, "C*": 11}, "sunlight_absorbed_by_an_opaque_piece_percent": 69, "daylight_through_a_10_nm_film_percent": 86, "width_of_hyperbolic_range_eV": 0.34, "absorption_of_a_small_sphere_in_water_um2_per_um3": {"400 to 700 nm": 2.9, "700 to 1350 nm": 15}, "mean_interband_ε2_from_800_to_2500_nm": 5.9}, "structure": {"cell": {"a": 6.973, "c": 21.604}, "sites": [["Sr", "6c", 0, 0, 0.1665], ["Cu", "18f", 0.0017, 0.3425, 0.6264], ["Se", "18f", 0.0009, 0.3271, 0.4083]], "relaxed_in": "r²SCAN", "starting_structure": "a calculated one from the Alexandria database"}, "ground_state": {"method": "r²SCAN", "program": "dft", "energy_above_hull_meV_per_atom": 54, "magnetic_order": "none"}, "notes_on_the_results": {"notes": ["The free electrons' plasma energy is 2.15 eV (2.4 across c and 1.5 along c). The plasmon is given for light polarised across c, where the crystal conducts best. With the transitions between bands, the lowest plasmon lies at 1.46 eV, where that polarisation's ε₁ rises through zero and ε₂, with the free electrons' part, is 0.40. By axis, the lowest plasmons are: 1.46 eV across c and 1.00 eV along c.", "Up to 8 eV, the mean ε₂ of the transitions between bands has local peaks of 1.0 at 2.0 eV and 7.4 at 4.2 eV. For light polarised across c, the ε₂ of the transitions between bands is already over 1 at 0.3 eV, the lowest energy that is looked at, so no onset is given. But it falls under 1 higher up. Counting only energies below 5 eV, it stays there longest from 1.25 eV, and that stretch ends at 1.87 eV. It stays under 1 from the plasmon up to 1.87 eV, which is a clear window of 0.42 eV.", "At 633 nm, depending on the polarisation, it reflects 12% across c and 20% along c, a contrast of 8 points.", "Between 0.5 and 5 eV, a small sphere of it in water absorbs with its most prominent peak at 1.28 eV, where its cross-section for each volume is 91 μm² per μm³ and ε is −3.2 + 0.91i for the polarisation that absorbs most. The sphere's plasmon needs ε₁ near −3.5 and a small ε₂.", "From 1.08 eV to 1.42 eV the crystal is hyperbolic: ε₁ is negative for one polarisation and positive for another, and in both larger in size than ε₂. The loss matters least at 1.32 eV, where ε is −2.3 + 0.63i across c and 3.5 + 0.27i along c. Its lower end is set by the positive ε₁, and just beyond it ε is 0.98 + 1.0i along c. Its upper end is set by the negative ε₁, and just beyond it ε is −0.36 + 0.42i across c."]}, "run_times": {"this_property": ["r²SCAN single point with independent-particle optics (14 atoms, 200 k-points, 212 bands, k·p interpolation between the k-points): 36 s on 16 vCPUs (AMD EPYC)."]}}